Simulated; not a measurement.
{"formula": "Li3AlMo2O6(AsO4)2", "space_group": "P-1", "property": "relaxed structure and formation energy", "method": {"name": "r²SCAN", "program": "dft", "known_error": "On oxides and halides in our tests, it missed measured formation enthalpies by 0.07 eV per atom and volumes by 1% on average. Its competing phases and elements may have used one too. Put on one zero, their energies agreed within 0.13 meV per atom in nine of ten, but about one magnetic run in fifty ended in another state."}, "notes": ["The hull is built from a list of measured and predicted phases of these elements, in the same method. Most of those were relaxed by a learned potential and then loosely by DFT, which in a few left the potential's cell as it was.", "In our tests the cohesive energies of 22 transition metals missed by 0.4 eV per atom on average, and a compound carries its elements' errors in proportion.", "A label such as Li1 counts that element's sites, in the structure's order.", "Our list of phases has no other structure of this formula, so none was compared.", "In a wide-gap oxide of Ti, V, Nb, Ta, Mo or W, the gap in r²SCAN is typically 0 to 15% below the measured edge of absorption, by our tests."], "values": {"formation_energy_eV_per_atom": -2.105, "energy_above_hull_meV_per_atom": 2, "cohesive_energy_eV_per_atom": 5.06, "band_gap_eV": 3.36, "gap_is_direct": true, "least_direct_gap_eV": 3.36, "density_g_per_cm3": 4.16, "volume_Å3_per_atom": 11.14, "magnetic_order": "none", "dimensions_of_bonding": 3, "is_polar": false, "nearest_neighbours_Å": {"As–O": 1.68, "Mo–O": 1.71, "Al–O": 1.86, "Li–O": 2.01}, "neighbours": {"Li1": "6 O (2 at 2.01, 2 at 2.04 and 2 at 2.29 Å) [LiO₆ octahedron, uneven bonds, angles 74 to 106°]", "Li2": "6 O (5 at 2.13 to 2.29 and 1 at 2.61 Å) [1 more O at 2.92 Å]", "Al": "6 O (2 at 1.86, 2 at 1.90 and 2 at 1.93 Å) [AlO₆ octahedron]", "Mo": "6 O (3 at 1.71 to 1.82 and 3 at 2.06 to 2.26 Å) [MoO₆ octahedron, uneven bonds, angles 75 to 104°]", "As": "4 O (2 at 1.68, 1 at 1.69 and 1 at 1.73 Å) [AsO₄ tetrahedron, angles 100 to 116°]", "O1": "1 As at 1.68 Å, 1 Al at 1.86 Å (As–O–Al 135°) and 1 Li at 2.61 Å", "O2": "1 As at 1.68 Å, 1 Li at 2.13 Å and 1 Mo at 2.26 Å", "O3": "1 As at 1.73 Å, 1 Mo at 2.06 Å and 2 Li at 2.15 and 2.29 Å", "O4": "1 Mo at 1.71 Å and 2 Li at 2.01 and 2.29 Å", "O5": "2 Mo at 1.82 and 2.12 Å and 1 Li at 2.04 Å", "O6": "1 As at 1.69 Å, 1 Al at 1.93 Å (As–O–Al 117°) and 1 Li at 2.16 Å", "O7": "1 Mo at 1.78 Å, 1 Al at 1.90 Å (Mo–O–Al 150°) and 1 Li at 2.14 Å"}, "shortest_distances_of_other_pairs_Å": {"Li–Mo": 2.92, "Mo–Mo": 3.1, "Li–Li": 3.16, "Li–Al": 3.35, "Al–Mo": 3.55}, "lowest_mixture_of_other_formulas": [{"formula": "LiAlAs2O7", "space_group": "C2", "share_of_atoms": 0.3, "formation_energy_eV_per_atom": -1.979, "structure_is_from": "the Materials Project"}, {"formula": "Li3AsO4", "space_group": "Pmn2_1", "share_of_atoms": 0.291, "formation_energy_eV_per_atom": -2.087, "structure_is_from": "the Materials Project"}, {"formula": "MoO3", "space_group": "P2_1/c", "share_of_atoms": 0.255, "formation_energy_eV_per_atom": -2.069, "structure_is_from": "the Materials Project"}, {"formula": "Al2Mo3O12", "space_group": "Pbcn", "share_of_atoms": 0.154, "formation_energy_eV_per_atom": -2.462, "structure_is_from": "the Materials Project"}], "energy_above_that_mixture_meV_per_atom": 2}, "measured": ["Measured at 298 K: a = 5.213 Å, b = 5.426 Å, c = 9.474 Å, α = 95.98°, β = 102.25° and γ = 105.30° (Hajji et al., Acta Crystallographica E, 2009; COD 2220995). The relaxed volume is 1.5% smaller. In the measured cell, the relaxed fractional coordinates put every atom within 0.30 Å of its measured place.", "Measured: volume 11.31 Å³/atom (298 K, diffraction)."], "structure": {"cell": {"a": 5.182, "b": 5.42, "c": 9.443, "alpha": 96.63, "beta": 101.77, "gamma": 106.2}, "sites": [["Li", "1a", 0, 0, 0], ["Li", "2i", 0.1856, 0.8851, 0.319], ["Al", "1h", 0.5, 0.5, 0.5], ["Mo", "2i", 0.4973, 0.3372, 0.8536], ["As", "2i", 0.1531, 0.7269, 0.677], ["O", "2i", 0.128, 0.3043, 0.4579], ["O", "2i", 0.133, 0.4779, 0.7684], ["O", "2i", 0.1596, 0.0033, 0.7911], ["O", "2i", 0.2788, 0.8337, 0.0927], ["O", "2i", 0.3241, 0.337, 0.038], ["O", "2i", 0.4349, 0.7922, 0.6068], ["O", "2i", 0.4449, 0.638, 0.3245]], "relaxed_in": "r²SCAN", "before_relaxation": {"source": "a measured one from the Crystallography Open Database", "space_group": "P-1", "cell": {"a": 5.213, "b": 5.426, "c": 9.474, "alpha": 95.98, "beta": 102.25, "gamma": 105.3}, "sites": [["Li", "1a", 0, 0, 0], ["Li", "2i", 0.1923, 0.8879, 0.3514], ["Al", "1h", 0.5, 0.5, 0.5], ["Mo", "2i", 0.4988, 0.341, 0.855], ["As", "2i", 0.1502, 0.735, 0.6769], ["O", "2i", 0.1346, 0.2933, 0.4559], ["O", "2i", 0.1363, 0.4844, 0.7672], ["O", "2i", 0.1633, 0.0095, 0.7895], ["O", "2i", 0.2805, 0.8316, 0.0868], ["O", "2i", 0.3244, 0.3365, 0.0382], ["O", "2i", 0.4158, 0.7923, 0.5959], ["O", "2i", 0.4404, 0.6341, 0.3219]]}}, "notes_on_the_results": {"notes": ["DFT reaches this structure both by itself and after a learned potential has taken the relaxation's first steps. No distortion of lower symmetry was looked for, except any that an order of spins or orbitals brings, so the crystal may be unstable against one.", "Through its 6 O, Li1 shares edges with 2 Li and 2 Mo, and corners with 4 Mo and 2 As. Through its 6 O, Li2 shares edges with 1 Li, 1 Al, 2 Mo and 1 As, and corners with 1 Al and 2 As. Through its 6 O, Al shares edges with 2 Li, and corners with 2 Li, 2 Mo and 4 As. Through its 6 O, Mo shares edges with 3 Li and 1 Mo, and corners with 2 Li, 1 Al and 2 As. Through its 4 O, As shares an edge with 1 Li, and corners with 3 Li, 2 Al and 2 Mo.", "The formation energy is relative to bcc Li, fcc Al, bcc Mo, black As (not its usual form) and O₂ molecules.", "The MoO₃ in the mixture lies 28 meV per atom below a measured form, which is in space group Pnma (COD 9014987).", "The relaxed crystal is itself among the listed phases, one from the Materials Project, and the Materials Project or the COD lists a sample in its space group.", "No moments survive from a start with parallel spins.", "The band gap is direct, at the zone-boundary point k = (0.5, 0, 0). Here k is in the reciprocal axes of the conventional cell."]}, "run_times": {"relaxation_and_ground_state": ["The learned potential PET-MAD, first guess at the structure, which DFT may not use (22 atoms): 29 s on 4 vCPUs (AMD EPYC).", "r²SCAN single point, 3 runs (22 atoms): from 9 s (40 k-points, spin-polarised) to 11 s (168 k-points) on 16 vCPUs (AMD EPYC), summing to 30 s.", "r²SCAN relaxation, 2 runs (22 atoms): 11 s (24 k-points, 9 steps) and 14 s (40 k-points, 7 steps) on 16 vCPUs (AMD EPYC).", "r²SCAN single point with band energies, 3 runs (22 atoms, 40 k-points): from 8 s (bands at 39 k-points) to 16 s (bands at 144 k-points) on 16 vCPUs (AMD EPYC), summing to 34 s.", "Together these used 26 vCPU-minutes."]}}